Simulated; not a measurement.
{"formula": "MgTiIrAl", "space_group": "F-43m", "property": "phonon spectrum", "method": {"name": "harmonic phonons by finite displacements in r²SCAN", "program": "The DFT code for the forces and phonopy 4.13 for the interpolation, with our own scripts for the force constants and sums", "known_error": "In our tests of r²SCAN on insulators without moments, the highest optical frequency at Γ, without any longitudinal shift, was typically 1.3% from the measured one (91 crystals) and the entropy at 298 K 1.2% (62), with nine in ten within about 6 and 4%, but one soft polar mode was 30% too low."}, "notes": ["The force constants are from frozen waves at 8 distinct wavevectors, on a superlattice that is at least 17 Å across.", "The LO–TO splitting is from Born charges and ε∞ found by perturbation theory with r²SCAN.", "The sums over the modes are given whether or not the crystal survives to each temperature, and leave out anharmonicity and thermal expansion.", "An instability between the calculated wavevectors could be missed, as could a weak one to a uniform strain.", "The Debye temperature is that of a Debye spectrum with the same mean frequency, and can lie far from the usual one, which rests on the sound waves.", "The dispersion's lines are in the reciprocal axes of the conventional cell, and run from Γ up to the wave that doubles the primitive cell. A point with * is interpolated, which is least sure for the lowest branches, and can make a real mode imaginary. At ζ = 0 the longitudinal modes have their shift for that direction.", "The values leave out spin–orbit coupling.", "The remaining notes are on the crystal's structure and ground state.", "In an intermetallic compound, boride, carbide or silicide of a transition metal, the gap in r²SCAN can be too wide as well as too narrow."], "values": {"has_imaginary_modes": false, "highest_frequency_cm-1": 424, "optical_frequencies_at_gamma_cm-1": [174, 174, 174, 280, 280, 280, 373, 373, 373], "frequencies_at_zone_boundary_cm-1": {"L": [100, 100, 136, 158, 158, 218, 280, 280, 292, 386, 386, 392], "X": [108, 108, 144, 159, 159, 253, 263, 263, 316, 345, 407, 407]}, "dispersion_cm-1": {"(ζ, 0, 0)": {"ζ = 0": [0, 0, 0, 174, 174, 241, 280, 280, 280, 373, 373, 373], "ζ = 1/4*": [50, 50, 66, 170, 170, 249, 278, 278, 278, 370, 378, 378], "ζ = 1/2": [89, 89, 112, 162, 162, 264, 273, 273, 280, 363, 390, 390], "ζ = 3/4*": [107, 107, 137, 158, 158, 257, 266, 266, 304, 352, 402, 402], "ζ = 1": [108, 108, 144, 159, 159, 253, 263, 263, 316, 345, 407, 407]}, "(ζ, ζ, 0)": {"ζ = 0": [0, 0, 0, 174, 174, 241, 280, 280, 280, 373, 373, 373], "ζ = 1/4*": [42, 69, 98, 165, 172, 230, 274, 280, 298, 374, 377, 380], "ζ = 1/2": [80, 111, 129, 164, 167, 215, 267, 275, 313, 377, 389, 395], "ζ = 3/4*": [102, 118, 134, 161, 184, 212, 257, 267, 321, 353, 401, 414], "ζ = 1": [108, 108, 144, 159, 159, 253, 263, 263, 316, 345, 407, 407]}, "(ζ, ζ, ζ)": {"ζ = 0": [0, 0, 0, 174, 174, 241, 280, 280, 280, 373, 373, 373], "ζ = 1/8*": [33, 33, 69, 172, 172, 233, 280, 280, 287, 373, 375, 375], "ζ = 1/4": [65, 65, 114, 168, 168, 218, 279, 279, 302, 376, 380, 380], "ζ = 3/8*": [90, 90, 132, 162, 162, 214, 280, 280, 301, 384, 384, 385], "ζ = 1/2": [100, 100, 136, 158, 158, 218, 280, 280, 292, 386, 386, 392]}}, "density_of_states": {"bin_width_cm-1": 25, "percent_of_modes": [0, 1, 2, 6, 10, 7, 15, 2, 5, 2, 13, 5, 7, 1, 5, 13, 5]}, "mean_frequency_cm-1": 240, "mean_frequency_by_element_cm-1": {"Mg": 293, "Ti": 258, "Ir": 116, "Al": 293}, "debye_temperature_of_the_mean_frequency_K": 461, "widest_gap_cm-1": 14, "branch_groups": [{"branches": 3, "range_cm-1": [0, 144], "kinetic_energy_percent": {"Ir": 91}}, {"branches": 2, "range_cm-1": [158, 189], "kinetic_energy_percent": {"Mg": 41, "Ti": 34, "Al": 17}}, {"branches": 7, "range_cm-1": [203, 424], "kinetic_energy_percent": {"Al": 37, "Ti": 32, "Mg": 30}}], "zero_point_energy_meV_per_atom": 44.7, "vibrational_free_energy_meV_per_atom": {"50 K": 44, "100 K": 42, "200 K": 29, "298 K": 7, "600 K": -102, "1000 K": -304}, "vibrational_entropy_J_per_K_mol_atoms": {"50 K": 1.7, "100 K": 6.8, "200 K": 17.5, "298 K": 25.8, "600 K": 42.1, "1000 K": 54.6}, "isochoric_heat_capacity_J_per_K_mol_atoms": {"50 K": 4.1, "100 K": 11.3, "200 K": 19.2, "298 K": 22.0, "600 K": 24.1, "1000 K": 24.6}, "isochoric_specific_heat_at_298_K_J_per_g_K": 0.302, "mean_on_site_force_constant_N_per_m": {"Mg": 138, "Ti": 206, "Ir": 168, "Al": 147}, "rms_displacement_along_one_axis_at_298_K_Å": {"Mg": 0.082, "Ti": 0.064, "Ir": 0.062, "Al": 0.073}, "rms_displacement_along_one_axis_at_0_K_Å": {"Mg": 0.053, "Ti": 0.039, "Ir": 0.029, "Al": 0.049}}, "structure": {"cell": {"a": 6.215}, "sites": [["Mg", "4a", 0, 0, 0], ["Ti", "4c", 0.25, 0.25, 0.25], ["Ir", "4b", 0.5, 0.5, 0.5], ["Al", "4d", 0.75, 0.75, 0.75]], "relaxed_in": "r²SCAN", "starting_structure": "a calculated one from the Open Quantum Materials Database"}, "ground_state": {"method": "r²SCAN", "program": "dft", "energy_above_hull_meV_per_atom": 7, "magnetic_order": "none"}, "notes_on_the_results": {"notes": ["The optical frequencies at Γ are without the shift of the longitudinal modes, which takes none above the highest.", "The zone's boundary is listed only where a wave doubles the cell. The softest mode there has 97% of its kinetic energy on Ir, and moves the atoms mostly across the wavevector. Ir moves furthest."]}, "run_times": {"this_property": ["r²SCAN single point, 11 runs: from 10 s (4 atoms, 8×8×8 k-mesh) to 34 s (8 atoms, 256 k-points) on 4 vCPUs (AMD EPYC), summing to 4.6 min.", "r²SCAN single point, 21 runs (16 atoms, 128 k-points): 12 to 23 s each on 16 vCPUs (AMD EPYC), summing to 6.0 min.", "r²SCAN DFPT permittivity and Born charges with their ground state (4 atoms, 7×7×7 k-mesh, further k-points of its own for the field's response): 12 s on 4 vCPUs (AMD EPYC).", "phonopy, phonon spectrum and thermal properties from given force constants (4 atoms): 1 s on 4 vCPUs (Intel Xeon).", "phonopy, phonon density of states from given force constants (4 atoms): 1 s on 4 vCPUs (Intel Xeon).", "phonopy, phonon dispersion from given force constants (4 atoms): 1 s on 4 vCPUs (Intel Xeon).", "Together these used 1.9 vCPU-hours."]}}